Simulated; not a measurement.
{"formula": "Cr3AlC2", "space_group": "P6_3/mmc", "property": "optical response and colour of a metal", "method": {"name": "r²SCAN", "program": "dft", "known_error": "In our tests on 21 metals, its reflectance near 633 nm missed the measured one by 4 percentage points in the median, but by 19 to 28 in copper, TiN and AuAl₂, and in an earlier test by 38 in VN."}, "notes": ["The spectrum is that of independent particles, without local fields or spin–orbit coupling. The free electrons' damping isn't calculated, but taken as 0.1 eV. The transitions between bands are smeared by 0.1 eV, and their lifetimes, which would smooth peaks and dips, are left out.", "A reflectance is a flat surface's at normal incidence, and the colour is that of its mirror reflection in daylight. They and ε are means over polarisations. The film is free-standing and has that mean ε, and the sunlight is AM1.5G. The sphere is far smaller than the wavelength, and a value for a range is a mean over photon energy.", "These are the figures of the magnetic order that is given, and can change much with that order. The plasma energy and colour can be far off if the moments are false.", "The lowest plasmon is taken as the first energy at which ε₁ rises through zero with an ε₂ under 2, or under 5 if that zero is sharp. The strongest peak of energy loss can lie far higher. Over 8 eV ε₁ often grazes zero, so the plasmon can be many eV wide, and another zero could have counted. Its energy hasn't been tested against measurement.", "The remaining notes are on the crystal's structure and ground state.", "r²SCAN puts the magnetic metals Cr, Fe and Co too low in energy beside many of their compounds, so one that has been made can seem unstable, most of all where that element is among its competing phases.", "r²SCAN can give a metal moments that are too large, or that the real one lacks, and can choose the wrong order."], "values": {"unscreened_plasma_energy_of_free_electrons_eV": 3.18, "least_unscreened_plasma_energy_over_polarisations_eV": 2.22, "polarisation_of_plasmon_and_onset": "across c", "lowest_plasmon_eV": 12.94, "interband_onset_eV": null, "reflectance_percent": {"450 nm": 44, "550 nm": 45, "633 nm": 47, "650 nm": 48}, "permittivity_at_633_nm": {"ε1": 2.8, "ε2": 16}, "interband_ε2": {"0.5 eV": 73, "0.75 eV": 42, "1 eV": 27, "1.25 eV": 29, "1.5 eV": 23, "2 eV": 16, "3 eV": 14, "5 eV": 11}, "colour_CIELAB": {"L*": 73, "a*": 2, "b*": 2, "C*": 3}, "sunlight_absorbed_by_an_opaque_piece_percent": 47, "daylight_through_a_10_nm_film_percent": 30, "width_of_hyperbolic_range_eV": 0.0, "absorption_of_a_small_sphere_in_water_um2_per_um3": {"400 to 700 nm": 14, "700 to 1350 nm": 5.8}, "mean_interband_ε2_from_800_to_2500_nm": 35}, "structure": {"cell": {"a": 2.95, "c": 17.325}, "sites": [["Cr", "2a", 0, 0, 0], ["Cr", "4f", "1/3", "2/3", 0.1262], ["Al", "2b", 0, 0, 0.25], ["C", "4f", "1/3", "2/3", 0.5693]], "relaxed_in": "r²SCAN", "starting_structure": "a calculated one from the Open Quantum Materials Database"}, "ground_state": {"method": "r²SCAN", "program": "dft", "energy_above_hull_meV_per_atom": 36, "magnetic_order": "ferrimagnetic"}, "notes_on_the_results": {"notes": ["The free electrons' plasma energy is 3.18 eV (3.6 across c and 2.2 along c). The plasmon is given for light polarised across c, where the crystal conducts best. That polarisation's ε₁ first rises through zero at 1.63 eV, but with an ε₂ of 19 that is too damped to count as a plasmon. The lowest zero that is sharp, or has little loss, is the plasmon at 12.94 eV.", "For light polarised across c, the ε₂ of the transitions between bands is already over 1 at 0.3 eV, the lowest energy that is looked at, so no onset is given. A clear window, in which it stays under 1 just above the plasmon, is looked for only where the plasmon lies under 5 eV.", "The absorption of a small sphere of it in water has no strong, clear peak between 0.5 and 5 eV, but rises to 43 μm² per μm³ by 5 eV. The sphere's plasmon needs ε₁ near −3.5 and a small ε₂.", "From 0.61 eV to 1.62 eV, ε₁ is negative for one polarisation and positive for another, and that is the widest of several such stretches. But to count as hyperbolic it has to be larger in size than ε₂ in both, and no such range is 0.05 eV wide. Within that stretch it comes nearest at 0.94 eV, where ε is −11 + 32i across c and 8.3 + 25i along c."]}, "run_times": {"this_property": ["r²SCAN single point with independent-particle optics (12 atoms, 867 k-points, 74 empty bands, spin-polarised): 8.8 min on 16 vCPUs (AMD EPYC)."]}}